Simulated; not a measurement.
{"formula": "C14H10MnN6Ni", "space_group": "C2/m", "property": "band gap", "method": {"name": "HSE06, without phonons or spin–orbit coupling", "program": "dft", "known_error": "In our tests on 44 magnetic insulators of 3d metals, HSE06 missed the measured gap, mostly an edge of absorption, by 0.7 eV on average, and was usually too wide."}, "notes": ["Whether the gap is direct is judged in the zone of the magnetic cell, which is twice as large as the crystal's primitive cell and folds its bands.", "Excitations within a partly filled d shell can absorb light far below this gap.", "The remaining notes are on the crystal's structure and ground state.", "r²SCAN+rVV10 can choose the wrong magnetic order, or give one to a crystal that really has none."], "structure": {"cell": {"a": 15.488, "b": 7.238, "c": 6.935, "beta": 107.54}, "sites": [["Mn", "2a", 0, 0, 0], ["Ni", "2d", 0, 0.5, 0.5], ["C", "4i", 0.1553, 0, 0.7805], ["C", "4i", 0.2077, 0, 0.1279], ["C", "4i", 0.2427, 0, 0.7666], ["C", "4i", 0.2969, 0, 0.127], ["C", "4i", 0.3153, 0, 0.9433], ["C", "8j", 0.0277, 0.322, 0.341], ["N", "4i", 0.1379, 0, 0.9584], ["N", "8j", 0.0424, 0.21, 0.235], ["H", "4i", 0.097, 0, 0.6461], ["H", "4i", 0.1902, 0, 0.2679], ["H", "4i", 0.2539, 0, 0.6197], ["H", "4i", 0.3512, 0, 0.2694], ["H", "4i", 0.3844, 0, 0.9376]], "relaxed_in": "r²SCAN+rVV10", "starting_structure": "a measured one from the Crystallography Open Database"}, "values": {"band_gap_eV": 3.49, "gap_type": "direct", "least_direct_gap_eV": 3.49}, "ground_state": {"method": "r²SCAN+rVV10", "program": "dft", "energy_above_hull_meV_per_atom": 228, "band_gap_eV": 1.87, "magnetic_order": "antiferromagnetic"}, "notes_on_the_results": {"notes": ["The remaining notes are on the crystal's structure and ground state.", "Its volume ends 7% smaller than in the measured structure from which it began. The calculation leaves out thermal and zero-point expansion."]}, "run_times": {"this_property": ["HSE06 single point with band energies (64 atoms, 12 k-points, bands at 6 k-points, spin-polarised): 96 s on 32 vCPUs (AMD EPYC)."]}}